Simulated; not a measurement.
{"formula": "HfRuIrIn", "space_group": "F-43m", "property": "band gap", "method": {"name": "HSE06, without phonons or spin–orbit coupling, but for the values that name the coupling", "program": "dft", "known_error": "In our tests HSE06 closed several narrow gaps, of up to 0.3 eV, and an optical one of 0.75 eV. A zero can also be false where the real crystal has a lower symmetry."}, "values": {"band_gap_eV": 0.0, "band_gap_with_spin_orbit_eV": 0.0}, "structure": {"cell": {"a": 6.433}, "sites": [["Hf", "4a", 0, 0, 0], ["Ru", "4c", 0.25, 0.25, 0.25], ["Ir", "4d", 0.75, 0.75, 0.75], ["In", "4b", 0.5, 0.5, 0.5]], "relaxed_in": "r²SCAN", "starting_structure": "a calculated one from the Open Quantum Materials Database"}, "ground_state": {"method": "r²SCAN", "program": "dft", "energy_above_hull_meV_per_atom": 0, "band_gap_eV": 0.0, "band_gap_with_spin_orbit_eV": 0.0, "magnetic_order": "none"}, "notes_on_the_results": {"notes": ["The valence and conduction bands overlap, by at least 0.16 eV.", "When HSE06 is made self-consistent with spin–orbit coupling, any gap is still under 0.05 eV."]}, "run_times": {"this_property": ["HSE06 single point with band energies (4 atoms, 6×6×6 k-mesh, bands at 1 k-point): 19 s on 16 vCPUs (AMD EPYC).", "HSE06+SOC single point (4 atoms, 6×6×6 k-mesh): 70 s on 16 vCPUs (AMD EPYC).", "Together these used 24 vCPU-minutes."]}}